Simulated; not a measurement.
{"formula": "TlCuPuBr6", "space_group": "C2/c", "property": "altermagnetism and spin splitting", "method": {"name": "r²SCAN+U+rVV10 (U = 3 eV on Cu)", "program": "dft", "known_error": "Its classing of a given order agreed with a second analysis for all 137 antiferromagnets in our tests, so it is as sure as the calculated order and structure."}, "notes": ["The values leave out spin–orbit coupling.", "The remaining notes are on the crystal's structure and ground state.", "A partly filled 5f shell has several states in r²SCAN, and a calculation can end in one that is up to 0.1 eV per atom above the lowest, with another gap and another ranking of the magnetic orders. An order of the 5f electrons can distort a crystal far more here than it really does: in our tests it strained a cubic one by 3.5%.", "The moments on plutonium are the spins alone, without the orbital moment, which opposes the spin and is usually as large or larger. The real moments on plutonium, and their order, may be quite different, or they may vanish. With five 5f electrons plutonium's real moment is about 1 μB at most, and with six it is zero, so a larger spin here doesn't mean a larger real moment.", "r²SCAN puts the filled 5f levels of plutonium too high and the empty ones too low, so the real gap may be much wider than r²SCAN's, as it was by 1.5 to 2 eV in our tests of three dioxides.", "The ground state's two gaps alone don't show whether spin–orbit coupling has inverted the bands.", "r²SCAN+U+rVV10 can choose the wrong magnetic order, or give one to a crystal that really has none."], "structure": {"cell": {"a": 6.818, "b": 12.408, "c": 13.957, "beta": 91.95}, "sites": [["Tl", "4a", 0, 0, 0], ["Cu", "4e", 0, 0.3293, 0.25], ["Pu", "4e", 0, 0.666, 0.25], ["Br", "8f", 0.1373, 0.4966, 0.1407], ["Br", "8f", 0.1717, 0.1932, 0.1285], ["Br", "8f", 0.1912, 0.1787, 0.6419]], "relaxed_in": "r²SCAN+U+rVV10 (U = 3 eV on Cu)", "starting_structure": "a calculated one from the Alexandria database"}, "values": {"is_altermagnet": false, "largest_spin_moment_within_a_sphere_μB": 4.25}, "ground_state": {"method": "r²SCAN+U+rVV10", "program": "dft", "energy_above_hull_meV_per_atom": 66, "magnetic_order": "antiferromagnetic"}, "notes_on_the_results": {"notes": ["In the calculated order, spins are parallel out to 7.08 Å, and opposed in all of the Pu–Pu pairs at 7.94 Å and in all at 8.10 Å. The real crystal's pattern can be another.", "It isn't an altermagnet, since an inversion takes one spin's atoms to the other's, which makes the two spins' bands the same at every k-point. None of the orders that were searched is one.", "The remaining notes are on the crystal's structure and ground state.", "The crystal's relaxation began in space group P-31c with 18 atoms in the primitive cell, and didn't keep that symmetry."]}}